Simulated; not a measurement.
{"formula": "Y6AgZn5", "space_group": "Cmmm", "property": "plasma frequency and Fermi velocity", "method": {"name": "r²SCAN", "program": "The DFT code and BoltzTraP2 26.3.1", "known_error": "In our tests on 28 metals, its plasma frequencies missed the measured ones by 13% in the median and were mostly too high, most of all in the magnets Fe and FeSn, at 1.7 and 2.6 times the measured."}, "notes": ["BoltzTraP2 interpolated the bands from 6182 irreducible k-points. The sums over the Fermi surface are at 300 K, without spin–orbit coupling. The plasma frequency is Drude's, unscreened. All electrons are taken to have one mean free path λ, which isn't calculated. Correlations that make electrons heavier are left out."], "structure": {"cell": {"a": 5.051, "b": 15.152, "c": 7.17}, "sites": [["Y", "4k", 0, 0, 0.2538], ["Y", "8n", 0, 0.332, 0.252], ["Ag", "2b", 0.5, 0, 0], ["Zn", "2c", 0.5, 0, 0.5], ["Zn", "4i", 0, 0.1681, 0], ["Zn", "4j", 0, 0.167, 0.5]], "relaxed_in": "r²SCAN", "starting_structure": "a calculated one from the Alexandria database"}, "values": {"plasma_frequency_eV": 3.42, "rms_fermi_velocity_1e5_m_per_s": 3.52, "resistivity_times_mean_free_path_1e-16_ohm_m2": 15.7, "lowest_plasma_frequency_eV": 3.15, "highest_plasma_frequency_eV": 3.62, "resistivity_times_mean_free_path_along_best_axis_1e-16_ohm_m2": 14.5, "resistivity_times_mean_free_path_along_worst_axis_1e-16_ohm_m2": 17.7}, "ground_state": {"method": "r²SCAN", "program": "dft", "energy_above_hull_meV_per_atom": 2, "magnetic_order": "none"}, "notes_on_the_results": {"notes": ["The plasma frequency is 3.62 eV along c, 3.49 along a and 3.15 along b, with a root mean square of 3.42. On their own k-mesh, these sums have 0.83 states per eV and atom at the Fermi level.", "The resistivity times λ is 14.5 × 10⁻¹⁶ Ω m² along c, 15.2 along a and 17.7 along b, with a harmonic mean of 15.7."]}, "run_times": {"this_property": ["r²SCAN single point with band energies, 15 runs (12 atoms, 160 k-points): from 12 s (bands at 60 k-points) to 56 s (bands at 1,545 k-points) on 16 vCPUs (AMD EPYC), summing to 8.2 min.", "BoltzTraP2, band interpolation and Boltzmann transport, 5 runs (12 atoms): from 2 s (8 bands, 60 irreducible k-points) to 26 s (9 bands, 2,290 irreducible k-points) on 4 vCPUs (AMD EPYC), summing to 39 s.", "BoltzTraP2, band interpolation and Boltzmann transport (12 atoms, 9 bands, 6,182 irreducible k-points): 1.7 min on 32 vCPUs (AMD EPYC).", "Together these used 3.1 vCPU-hours."]}}